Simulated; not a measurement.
{"formula": "V3CAs", "space_group": "Cmcm", "property": "Bader charges", "method": {"name": "r²SCAN, with Bader's analysis of the density", "program": "our DFT code", "known_error": "In our tests on over 100 crystals, our DFT code's and VASP's mean charges of an element differed by 0.01 e in the median, and by about 0.3 e at most, in perchlorates, where our DFT code's match a calculation with all the electrons."}, "notes": ["A Bader charge is not an oxidation state: in a salt it's usually smaller, and in an alloy it also counts how the atoms share the space.", "Our own script averages the atoms' charges, and gives any maximum of the density on a bond between two like atoms of a non-metal or metalloid to those atoms.", "Electrons between the atoms, as in an electride, count as an atom's unless the density has a maximum there."], "values": {"mean_charges_e": {"V": 1.09, "C": -1.86, "As": -1.42}, "mean_basin_volumes_Å3": {"V": 9.9, "C": 10.9, "As": 19.4}}, "structure": {"cell": {"a": 3.131, "b": 10.025, "c": 7.634}, "sites": [["V", "4c", 0, 0.0453, 0.25], ["V", "8f", 0, 0.3732, 0.052], ["C", "4a", 0, 0, 0], ["As", "4c", 0, 0.7418, 0.25]], "relaxed_in": "r²SCAN", "starting_structure": "a measured one from the Crystallography Open Database"}, "ground_state": {"method": "r²SCAN", "program": "our DFT code", "energy_above_hull_meV_per_atom": 23, "magnetic_order": "none"}, "run_times": {"this_property": ["Our DFT code, r²SCAN single point with Bader charges (10 atoms, 800 k-points): 24 s on 4 vCPUs (AMD EPYC)."]}}